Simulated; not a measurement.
{"formula": "Ca2YMg3", "space_group": "P4/mmm", "property": "Bader charges", "method": {"name": "r²SCAN, with Bader's analysis of the density", "program": "our DFT code", "known_error": "In our tests on over 100 crystals, our DFT code's and VASP's mean charges of an element differed by 0.01 e in the median, and by about 0.3 e at most, in perchlorates, where our DFT code's match a calculation with all the electrons."}, "notes": ["Sites are numbered by element in the order of the structure's list, and are given only where an element's atoms differ by 0.05 e or more.", "A Bader charge is not an oxidation state: in a salt it's usually smaller, and in an alloy it also counts how the atoms share the space.", "Our own script averages the atoms' charges, and gives any maximum of the density on a bond between two like atoms of a non-metal or metalloid to those atoms.", "Electrons between the atoms, as in an electride, count as an atom's unless the density has a maximum there."], "caution": "The crystal's structure or ground state is in some doubt; see the notes after the results.", "structure": {"cell": {"a": 3.886, "c": 11.934}, "sites": [["Ca", "2g", 0, 0, 0.3272], ["Y", "1a", 0, 0, 0], ["Mg", "1d", 0.5, 0.5, 0.5], ["Mg", "2h", 0.5, 0.5, 0.1556]], "relaxed_in": "r²SCAN", "starting_structure": "a calculated one from the Alexandria database"}, "values": {"mean_charges_e": {"Ca": 1.2, "Y": 0.91, "Mg": -1.1}, "charges_of_unlike_sites_e": {"Mg1": -1.26, "Mg2": -1.02}, "mean_basin_volumes_Å3": {"Ca": 18.2, "Y": 25.5, "Mg": 39.5}}, "ground_state": {"method": "r²SCAN", "program": "our DFT code", "energy_above_hull_meV_per_atom": 15, "magnetic_order": "ferromagnetic", "kind_of_order_is_decided_in_this_method": false}, "notes_on_the_results": {"notes": ["The remaining notes are on the crystal's structure and ground state.", "The magnetic order is undecided, since the lowest states are too close to rank with confidence. DFT often gives a metal weak moments that the real one lacks, so this one's may not be real."]}, "run_times": {"this_property": ["Our DFT code, r²SCAN single point with Bader charges (6 atoms, 648 k-points, spin-polarised): 50 s on 4 vCPUs (AMD EPYC)."]}}